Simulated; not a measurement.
{"material": "CuZn(110) on SiC(11−20) (4H structure)", "family": "metal films on covalent crystals", "design": {"metal": "CuZn(110)", "substrate": "4H-SiC(11-20)"}, "interface": "CuZn(110) on SiC(11−20) (4H structure)", "metal_structure": "caesium chloride", "model": "A clean film on a clean face, at 0 K. It is strained to a common cell with at least six of its atoms to a layer, and never to a smaller one or a multiple of that, even where the two lattices match, so it usually meets the face at many different sites. The work of adhesion is the work to part them, or twice the metal's surface energy if that is less. The contact angle follows from it by the Young–Dupré equation.", "method": "r²SCAN+rVV10 with PAW at 450 eV, in the DFT code. The learned potential PET-MAD searched for the face's reconstruction and the film's placing, and DFT relaxed the lowest that it found, with the ceramic's lower half held and the film's outer layers rigid. There is no dipole correction. Each material's crystal and surface energy, and an insulator's band edges, were calculated once beforehand, and aren't among this design's timed runs.", "check_against_measurements": {"summary": "This method failed its check. The work of adhesion was compared with published wetting, mostly read at second hand. Nearly all is of liquid drops, whose works were divided by 0.78, the median ratio of the liquids' measured tensions to the calculated surface energies. On 27 pairs, changes were 0.65 J/m² off, where 0.45 was allowed and predicting none gives 0.61, and the values were 0.7 J/m² too high on average, perhaps because the measured faces were oxidised. Changes of metal on one crystal were 0.44 off, against 0.70, and changes of crystal 0.92, against 0.36. The angle was not scored, and the height and the barrier are unchecked. Only six of the listed crystals were compared, and no film of Sb, Bi or a compound.", "properties": {}}, "warnings": ["The film is perfectly ordered, and none of its elements is let gather at a face. Its contact angle is only formal."], "work_of_adhesion_J_per_m2": 2.31, "work_to_part_J_per_m2": 2.31, "work_to_part_before_sides_relax_J_per_m2": 3.39, "work_to_part_by_PET_MAD_J_per_m2": 2.1, "given_back_as_sides_relax_J_per_m2": {"film": 0.47, "ceramic": 0.61}, "contact_angle_degrees": 64, "metal_surface_energy_J_per_m2": 1.61, "ceramic_surface_energy_mean_of_both_faces_J_per_m2": 3.26, "first_layer_above_highest_ceramic_atom_angstrom": 1.91, "first_layer_to_nearest_ceramic_atom": {"Cu–Si": {"least_angstrom": 2.27, "mean_angstrom": 2.45, "film_atoms": 9, "film_atoms_near_the_least": 8, "near_means_within_angstrom": 0.35}, "Cu–C": {"least_angstrom": 2.06, "mean_angstrom": 2.62, "film_atoms": 9, "film_atoms_near_the_least": 4, "near_means_within_angstrom": 0.35}, "Zn–Si": {"least_angstrom": 2.43, "mean_angstrom": 2.69, "film_atoms": 9, "film_atoms_near_the_least": 6, "near_means_within_angstrom": 0.35}, "Zn–C": {"least_angstrom": 2.03, "mean_angstrom": 2.34, "film_atoms": 9, "film_atoms_near_the_least": 6, "near_means_within_angstrom": 0.35}}, "in_the_top_angstrom_of_a_cell_of_the_bare_face": "4 C and 4 Si", "area_angstrom2": 107.2, "film_principal_strains": [0.058, -0.0573], "angle_as_laid_between_film_shortest_in_plane_bond_and_face_shortest_repeat_degrees": 0.0, "k_mesh": [5, 2, 1], "electron_barrier_with_HSE06_edges_eV": 1.66, "ceramic_HSE06_gap_on_its_mesh_eV": 3.14, "barrier_range_over_the_middle_atoms_eV": 0.27, "barrier_definition": "The bulk's HSE06 conduction edge, lined up on the electrostatic potential at the slab's middle atoms, less the slab's r²SCAN+rVV10 Fermi level. The range is the span of those atoms' line-ups. That span is between single sites of a thin, relaxed slab, and isn't the mean's error. In 173 test designs the innermost atoms alone moved the mean by at most about 0.25 eV.", "bulk_HSE06_and_r2SCAN_edges_seconds_on_16_CPUs": 20, "crystals": ["SiC is indexed in P63mc, with a = 3.075 Å, c = 10.067 Å, as DFT relaxed it. It started from the Materials Project's entry mp-11714, which PET-MAD relaxed first.", "CuZn is indexed in Pm-3m, with a = 2.906 Å, as DFT relaxed it. It started from the Crystallography Open Database's entry 9008814, which PET-MAD relaxed first."], "structure_relaxed_by_PET_MAD": {"cell_angstrom": [[5.326, 0.0, 0.0], [0.0, 20.133, 0.0], [0.0, 0.0, 27.007]], "elements": ["Si", "Si", "Si", "Si", "Si", "Si", "Si", "Si", "C", "C", "C", "C", "C", "C", "C", "C", "Si", "Si", "Si", "Si", "Si", "Si", "Si", "Si", "C", "C", "C", "C", "C", "C", "C", "C", "Si", "Si", "Si", "Si", "Si", "Si", "Si", "Si", "C", "C", "C", "C", "C", "C", "C", "C", "Si", "Si", "Si", "Si", "Si", "Si", "C", "C", "C", "C", "C", "C", "Si", "Si", "C", "C", "Si", "Si", "Si", "Si", "Si", "Si", "Si", "Si", "C", "C", "C", "C", "C", "C", "C", "C", "Si", "Si", "Si", "Si", "C", "C", "C", "C", "Si", "Si", "Si", "Si", "C", "C", "C", "C", "Zn", "Zn", "Zn", "Zn", "Zn", "Zn", "Zn", "Zn", "Zn", "Cu", "Cu", "Cu", "Cu", "Cu", "Cu", "Cu", "Cu", "Cu", "Zn", "Zn", "Zn", "Zn", "Zn", "Zn", "Zn", "Zn", "Zn", "Cu", "Cu", "Cu", "Cu", "Cu", "Cu", "Cu", "Cu", "Cu", "Zn", "Zn", "Zn", "Zn", "Zn", "Zn", "Zn", "Zn", "Zn", "Cu", "Cu", "Cu", "Cu", "Cu", "Cu", "Cu", "Cu", "Cu", "Zn", "Zn", "Zn", "Zn", "Zn", "Zn", "Zn", "Zn", "Zn", "Cu", "Cu", "Cu", "Cu", "Cu", "Cu", "Cu", "Cu", "Cu"], "positions_angstrom": [[2.496, 9.962, 5.727], [2.496, 20.029, 5.727], [2.832, 4.929, 5.728], [2.832, 14.996, 5.728], [4.251, 7.463, 5.771], [4.251, 17.53, 5.771], [1.077, 2.43, 5.772], [1.077, 12.497, 5.772], [2.67, 8.221, 5.5], [2.67, 18.287, 5.5], [2.658, 3.188, 5.5], [2.658, 13.254, 5.5], [4.407, 5.729, 5.589], [4.407, 15.796, 5.589], [0.92, 0.696, 5.589], [0.92, 10.763, 5.589], [5.321, 10.085, 7.027], [5.321, 0.018, 7.027], [0.006, 5.052, 7.027], [0.006, 15.118, 7.027], [1.783, 7.565, 6.996], [1.783, 17.632, 6.996], [3.544, 2.532, 6.996], [3.544, 12.598, 6.996], [0.022, 8.208, 7.049], [0.022, 18.274, 7.049], [5.305, 3.175, 7.049], [5.305, 13.241, 7.049], [1.762, 5.681, 7.034], [1.762, 15.748, 7.034], [3.565, 0.648, 7.034], [3.565, 10.714, 7.034], [2.663, 10.066, 8.603], [2.663, -0.0, 8.603], [2.663, 5.033, 8.603], [2.663, 15.1, 8.603], [4.438, 7.549, 8.603], [4.438, 17.616, 8.603], [0.888, 2.516, 8.603], [0.888, 12.583, 8.603], [2.663, 8.18, 8.603], [2.663, 18.246, 8.603], [2.663, 3.146, 8.603], [2.663, 13.213, 8.603], [4.438, 5.656, 8.603], [4.438, 15.723, 8.603], [0.888, 0.623, 8.603], [0.888, 10.69, 8.603], [0.005, 10.067, 10.145], [-0.001, 0.005, 10.132], [-0.002, 5.034, 10.125], [-0.005, 15.095, 10.14], [1.776, 7.548, 10.144], [1.767, 17.616, 10.14], [0.003, 8.18, 10.148], [-0.005, 18.252, 10.135], [0.008, 3.15, 10.138], [0.001, 13.204, 10.153], [1.767, 5.659, 10.131], [1.769, 15.723, 10.146], [3.563, 2.515, 10.13], [3.551, 12.576, 10.14], [3.552, 0.627, 10.125], [3.552, 10.683, 10.14], [2.672, 10.05, 11.706], [2.658, 0.011, 11.674], [2.659, 5.041, 11.676], [2.646, 15.099, 11.712], [4.443, 7.546, 11.701], [4.42, 17.629, 11.681], [0.909, 2.525, 11.685], [0.894, 12.559, 11.723], [2.678, 8.171, 11.696], [2.656, 18.26, 11.687], [2.682, 3.16, 11.672], [2.644, 13.221, 11.684], [4.409, 5.664, 11.635], [4.41, 15.745, 11.671], [0.901, 0.647, 11.664], [0.915, 10.672, 11.691], [5.32, 10.037, 13.208], [5.284, 20.134, 13.137], [-0.036, 5.059, 13.157], [-0.005, 15.065, 13.155], [0.01, 8.139, 13.245], [-0.014, 18.277, 13.171], [5.38, 3.173, 13.222], [5.307, 13.233, 13.176], [1.777, 7.53, 13.216], [1.712, 17.611, 13.176], [3.632, 2.5, 13.18], [3.614, 12.539, 13.126], [1.718, 5.655, 13.173], [1.749, 15.744, 13.236], [3.567, 0.657, 13.144], [3.611, 10.705, 13.136], [3.389, 10.801, 15.166], [5.54, 8.663, 15.435], [7.489, 13.212, 15.221], [4.488, 17.656, 14.95], [6.06, 15.586, 15.453], [8.246, 19.936, 14.852], [4.104, 24.619, 15.346], [5.787, 22.238, 15.126], [7.305, 26.207, 15.328], [6.18, 11.008, 15.271], [2.738, 8.404, 15.42], [4.908, 13.294, 15.206], [7.362, 17.794, 15.5], [3.253, 15.45, 14.779], [5.828, 19.846, 15.36], [7.259, 23.991, 14.248], [3.082, 22.336, 15.548], [4.39, 26.901, 14.558], [5.396, 11.928, 17.382], [7.063, 9.738, 17.329], [3.793, 14.207, 17.287], [5.903, 18.678, 17.445], [7.493, 16.39, 17.44], [4.445, 20.872, 17.185], [5.599, 25.36, 17.327], [7.032, 23.154, 17.362], [4.01, 27.488, 17.281], [4.271, 9.749, 17.271], [6.654, 27.512, 17.359], [2.768, 11.931, 17.343], [4.728, 16.509, 17.302], [6.45, 14.115, 17.372], [3.341, 18.694, 17.325], [4.464, 23.226, 17.378], [7.241, 20.772, 17.145], [2.878, 25.317, 17.443], [3.834, 10.83, 19.452], [5.61, 8.593, 19.452], [7.385, 13.067, 19.452], [3.834, 17.541, 19.452], [5.61, 15.304, 19.452], [7.385, 19.778, 19.452], [3.834, 24.252, 19.452], [5.61, 22.015, 19.452], [7.385, 26.489, 19.452], [6.497, 10.83, 19.452], [2.947, 8.593, 19.452], [4.722, 13.067, 19.452], [6.497, 17.541, 19.452], [2.947, 15.304, 19.452], [4.722, 19.778, 19.452], [6.497, 24.252, 19.452], [2.947, 22.015, 19.452], [4.722, 26.489, 19.452], [5.61, 11.948, 21.507], [7.385, 9.711, 21.507], [3.834, 14.185, 21.507], [5.61, 18.659, 21.507], [7.385, 16.422, 21.507], [3.834, 20.896, 21.507], [5.61, 25.37, 21.507], [7.385, 23.133, 21.507], [3.834, 27.607, 21.507], [4.722, 9.711, 21.507], [6.497, 27.607, 21.507], [2.947, 11.948, 21.507], [4.722, 16.422, 21.507], [6.497, 14.185, 21.507], [2.947, 18.659, 21.507], [4.722, 23.133, 21.507], [6.497, 20.896, 21.507], [2.947, 25.37, 21.507]]}, "structure_relaxed_by_DFT": {"cell_angstrom": [[5.326, 0.0, 0.0], [0.0, 20.133, 0.0], [0.0, 0.0, 27.007]], "elements": ["Si", "Si", "Si", "Si", "Si", "Si", "Si", "Si", "C", "C", "C", "C", "C", "C", "C", "C", "Si", "Si", "Si", "Si", "Si", "Si", "Si", "Si", "C", "C", "C", "C", "C", "C", "C", "C", "Si", "Si", "Si", "Si", "Si", "Si", "Si", "Si", "C", "C", "C", "C", "C", "C", "C", "C", "Si", "Si", "Si", "Si", "Si", "Si", "C", "C", "C", "C", "C", "C", "Si", "Si", "C", "C", "Si", "Si", "Si", "Si", "Si", "Si", "Si", "Si", "C", "C", "C", "C", "C", "C", "C", "C", "Si", "Si", "Si", "Si", "C", "C", "C", "C", "Si", "Si", "Si", "Si", "C", "C", "C", "C", "Zn", "Zn", "Zn", "Zn", "Zn", "Zn", "Zn", "Zn", "Zn", "Cu", "Cu", "Cu", "Cu", "Cu", "Cu", "Cu", "Cu", "Cu", "Zn", "Zn", "Zn", "Zn", "Zn", "Zn", "Zn", "Zn", "Zn", "Cu", "Cu", "Cu", "Cu", "Cu", "Cu", "Cu", "Cu", "Cu", "Zn", "Zn", "Zn", "Zn", "Zn", "Zn", "Zn", "Zn", "Zn", "Cu", "Cu", "Cu", "Cu", "Cu", "Cu", "Cu", "Cu", "Cu", "Zn", "Zn", "Zn", "Zn", "Zn", "Zn", "Zn", "Zn", "Zn", "Cu", "Cu", "Cu", "Cu", "Cu", "Cu", "Cu", "Cu", "Cu"], "positions_angstrom": [[2.496, 9.962, 5.727], [2.496, 20.029, 5.727], [2.832, 4.929, 5.728], [2.832, 14.996, 5.728], [4.251, 7.463, 5.771], [4.251, 17.53, 5.771], [1.077, 2.43, 5.772], [1.077, 12.497, 5.772], [2.67, 8.221, 5.5], [2.67, 18.287, 5.5], [2.658, 3.188, 5.5], [2.658, 13.254, 5.5], [4.407, 5.729, 5.589], [4.407, 15.796, 5.589], [0.92, 0.696, 5.589], [0.92, 10.763, 5.589], [5.321, 10.085, 7.027], [5.321, 0.018, 7.027], [0.006, 5.052, 7.027], [0.006, 15.118, 7.027], [1.783, 7.565, 6.996], [1.783, 17.632, 6.996], [3.544, 2.532, 6.996], [3.544, 12.598, 6.996], [0.022, 8.208, 7.049], [0.022, 18.274, 7.049], [5.305, 3.175, 7.049], [5.305, 13.241, 7.049], [1.762, 5.681, 7.034], [1.762, 15.748, 7.034], [3.565, 0.648, 7.034], [3.565, 10.714, 7.034], [2.663, 10.066, 8.603], [2.663, -0.0, 8.603], [2.663, 5.033, 8.603], [2.663, 15.1, 8.603], [4.438, 7.549, 8.603], [4.438, 17.616, 8.603], [0.888, 2.516, 8.603], [0.888, 12.583, 8.603], [2.663, 8.18, 8.603], [2.663, 18.246, 8.603], [2.663, 3.146, 8.603], [2.663, 13.213, 8.603], [4.438, 5.656, 8.603], [4.438, 15.723, 8.603], [0.888, 0.623, 8.603], [0.888, 10.69, 8.603], [0.009, 10.065, 10.144], [-0.001, 0.009, 10.13], [-0.009, 5.034, 10.121], [-0.006, 15.099, 10.137], [1.779, 7.549, 10.139], [1.768, 17.622, 10.136], [0.008, 8.183, 10.143], [-0.003, 18.256, 10.135], [0.004, 3.152, 10.132], [0.003, 13.209, 10.151], [1.759, 5.662, 10.123], [1.766, 15.728, 10.142], [3.56, 2.52, 10.125], [3.554, 12.579, 10.135], [3.554, 0.631, 10.119], [3.558, 10.688, 10.133], [2.678, 10.048, 11.691], [2.651, 0.019, 11.662], [2.649, 5.041, 11.664], [2.649, 15.102, 11.703], [4.446, 7.541, 11.69], [4.413, 17.636, 11.678], [0.912, 2.53, 11.673], [0.905, 12.559, 11.708], [2.687, 8.171, 11.682], [2.654, 18.269, 11.676], [2.678, 3.164, 11.658], [2.651, 13.227, 11.674], [4.401, 5.663, 11.621], [4.41, 15.752, 11.662], [0.899, 0.654, 11.651], [0.923, 10.676, 11.682], [5.326, 10.032, 13.2], [5.287, 20.16, 13.138], [-0.046, 5.068, 13.148], [-0.005, 15.073, 13.139], [0.03, 8.142, 13.219], [-0.014, 18.293, 13.167], [5.374, 3.177, 13.21], [5.315, 13.238, 13.159], [1.796, 7.531, 13.212], [1.719, 17.627, 13.172], [3.611, 2.517, 13.184], [3.612, 12.544, 13.125], [1.71, 5.645, 13.165], [1.755, 15.757, 13.214], [3.559, 0.668, 13.126], [3.622, 10.707, 13.115], [3.388, 10.822, 15.148], [5.569, 8.69, 15.388], [7.529, 13.235, 15.195], [4.498, 17.687, 14.96], [5.996, 15.575, 15.422], [8.211, 19.938, 14.831], [4.13, 24.611, 15.303], [5.8, 22.207, 15.087], [7.354, 26.248, 15.298], [6.18, 11.026, 15.215], [2.76, 8.448, 15.331], [4.939, 13.278, 15.182], [7.355, 17.786, 15.457], [3.243, 15.504, 14.834], [5.788, 19.837, 15.329], [7.253, 24.01, 14.326], [3.13, 22.323, 15.522], [4.42, 26.91, 14.584], [5.396, 11.924, 17.333], [7.078, 9.754, 17.262], [3.794, 14.197, 17.248], [5.881, 18.669, 17.385], [7.442, 16.387, 17.387], [4.404, 20.886, 17.149], [5.652, 25.394, 17.248], [7.096, 23.19, 17.298], [4.033, 27.498, 17.197], [4.292, 9.749, 17.221], [6.681, 27.545, 17.311], [2.759, 11.934, 17.297], [4.667, 16.514, 17.249], [6.448, 14.104, 17.318], [3.298, 18.722, 17.281], [4.552, 23.245, 17.321], [7.183, 20.806, 17.1], [2.934, 25.339, 17.401], [3.835, 10.829, 19.378], [5.61, 8.592, 19.378], [7.385, 13.066, 19.378], [3.835, 17.54, 19.378], [5.61, 15.303, 19.378], [7.385, 19.777, 19.378], [3.835, 24.251, 19.378], [5.61, 22.014, 19.378], [7.385, 26.488, 19.378], [6.498, 10.829, 19.378], [2.947, 8.592, 19.378], [4.723, 13.066, 19.378], [6.498, 17.54, 19.378], [2.947, 15.303, 19.378], [4.723, 19.777, 19.378], [6.498, 24.251, 19.378], [2.947, 22.014, 19.378], [4.723, 26.488, 19.378], [5.61, 11.948, 21.433], [7.385, 9.711, 21.433], [3.835, 14.185, 21.433], [5.61, 18.659, 21.433], [7.385, 16.422, 21.433], [3.835, 20.896, 21.433], [5.61, 25.37, 21.433], [7.385, 23.133, 21.433], [3.835, 27.607, 21.433], [4.723, 9.711, 21.434], [6.498, 27.607, 21.434], [2.947, 11.948, 21.434], [4.723, 16.422, 21.434], [6.498, 14.185, 21.434], [2.947, 18.659, 21.434], [4.723, 23.133, 21.434], [6.498, 20.896, 21.434], [2.947, 25.37, 21.434]]}, "run_times": ["search of a film's placings with PET-MAD (168 atoms): 187 s on 16 vCPUs (AMD EPYC).", "r²SCAN+rVV10 relaxation of a slab, 5 runs (72 to 168 atoms): 100 to 1,553 s each on 16 vCPUs (AMD EPYC, Intel Xeon).", "r²SCAN+rVV10 levels of a slab (168 atoms): 198 s on 16 vCPUs (AMD EPYC)."]}